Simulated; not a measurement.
{"formula": "ZnSn2", "space_group": "Fm-3m", "property": "optical response and colour of a metal", "method": {"name": "r²SCAN", "program": "dft", "known_error": "In our tests on 21 metals, its reflectance near 633 nm missed the measured one by 4 percentage points in the median, but by 19 to 28 in copper, TiN and AuAl₂, and in an earlier test by 38 in VN."}, "notes": ["The spectrum is that of independent particles, without local fields or spin–orbit coupling. The free electrons' damping isn't calculated, but taken as 0.1 eV. The transitions between bands are smeared by 0.1 eV, and their lifetimes, which would smooth peaks and dips, are left out.", "A reflectance is a flat surface's at normal incidence, and the colour is that of its mirror reflection in daylight. They and ε are means over polarisations. The film is free-standing and has that mean ε, and the sunlight is AM1.5G. The sphere is far smaller than the wavelength, and a value for a range is a mean over photon energy. The dip is the lowest clear local minimum from 390 to 750 nm, and its place is only rough.", "The lowest plasmon is taken as the first energy at which ε₁ rises through zero with an ε₂ under 2, or under 5 if that zero is sharp. The strongest peak of energy loss can lie far higher. Over 8 eV ε₁ often grazes zero, so the plasmon can be many eV wide, and another zero could have counted. Its energy hasn't been tested against measurement.", "The remaining notes are on the crystal's structure and ground state.", "r²SCAN puts grey tin, the reference for Sn, about 0.1 eV per atom too far below white tin, the metal (against the real difference in Mehl et al., arXiv:2010.07168). So a metal's formation energy can be about 0.1 eV too high for each Sn atom, as our fit to measured intermetallics also finds, with a wide scatter. That changes its energy above the hull only where elemental Sn is a competing phase."], "values": {"unscreened_plasma_energy_of_free_electrons_eV": 7.92, "lowest_plasmon_eV": 13.13, "interband_onset_eV": null, "reflectance_percent": {"450 nm": 81, "550 nm": 91, "633 nm": 92, "650 nm": 92}, "permittivity_at_633_nm": {"ε1": -31, "ε2": 8.0}, "dip_in_reflectance": {"wavelength_nm": 400, "reflectance_percent": 48}, "interband_ε2": {"0.5 eV": 123, "0.75 eV": 55, "1 eV": 32, "1.25 eV": 25, "1.5 eV": 25, "2 eV": 6.8, "3 eV": 6.4, "5 eV": 3.4}, "plasmonic_quality_−ε1/ε2_at_633_nm": 3.9, "colour_CIELAB": {"L*": 96, "a*": -4, "b*": 8, "C*": 9}, "sunlight_absorbed_by_an_opaque_piece_percent": 12, "daylight_through_a_10_nm_film_percent": 28, "absorption_of_a_small_sphere_in_water_um2_per_um3": {"400 to 700 nm": 16, "700 to 1350 nm": 0.96}, "mean_interband_ε2_from_800_to_2500_nm": 44}, "structure": {"cell": {"a": 6.688}, "sites": [["Zn", "4a", 0, 0, 0], ["Sn", "8c", 0.25, 0.25, 0.25]], "relaxed_in": "r²SCAN", "starting_structure": "a calculated one from the Alexandria database"}, "ground_state": {"method": "r²SCAN", "program": "dft", "energy_above_hull_meV_per_atom": 158, "magnetic_order": "none"}, "notes_on_the_results": {"notes": ["With the transitions between bands, the lowest plasmon lies at 13.13 eV, where the mean ε₁ rises through zero and ε₂, with the free electrons' part, is 0.30.", "Up to 8 eV, the mean ε₂ of the transitions between bands has a local peak of 13 at 3.6 eV. It is already over 1 at 0.3 eV, the lowest energy that is looked at, so no onset is given. A clear window, in which it stays under 1 just above the plasmon, is looked for only where the plasmon lies under 5 eV.", "Between 0.5 and 5 eV, a small sphere of it in water absorbs with its most prominent peak at 2.92 eV, where its cross-section for each volume is 57 μm² per μm³ and ε is −5.0 + 5.0i. The sphere's plasmon needs ε₁ near −3.5 and a small ε₂."]}, "run_times": {"this_property": ["r²SCAN single point with independent-particle optics (3 atoms, 9×9×9 k-mesh, 42 bands, k·p interpolation between the k-points): 19 s on 4 vCPUs (Intel Xeon)."]}}